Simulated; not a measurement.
{"formula": "Sc2Zn3Ge", "space_group": "Pmm2", "property": "Bader charges", "method": {"name": "r²SCAN, with Bader's analysis of the density", "program": "our DFT code", "known_error": "In our tests on over 100 crystals, our DFT code's and VASP's mean charges of an element differed by 0.01 e in the median, and by about 0.3 e at most, in perchlorates, where our DFT code's match a calculation with all the electrons."}, "notes": ["Sites are numbered by element in the order of the structure's list, and are given only where an element's atoms differ by 0.05 e or more.", "A Bader charge is not an oxidation state: in a salt it's usually smaller, and in an alloy it also counts how the atoms share the space.", "Our own script averages the atoms' charges, and gives any maximum of the density on a bond between two like atoms of a non-metal or metalloid to those atoms.", "Electrons between the atoms, as in an electride, count as an atom's unless the density has a maximum there."], "caution": "The crystal's structure or ground state is in some doubt; see the notes after the results.", "values": {"mean_charges_e": {"Sc": 1.48, "Zn": -0.61, "Ge": -1.15}, "charges_of_unlike_sites_e": {"Zn1": -0.56, "Zn2": -0.66, "Zn3": -0.59}, "mean_basin_volumes_Å3": {"Sc": 11.9, "Zn": 18.7, "Ge": 23.0}}, "structure": {"cell": {"a": 3.267, "b": 4.271, "c": 7.369}, "sites": [["Sc", "1a", 0, 0, 0], ["Sc", "1b", 0, 0.5, 0.4888], ["Zn", "1c", 0.5, 0, 0.3361], ["Zn", "1c", 0.5, 0, 0.6659], ["Zn", "1d", 0.5, 0.5, 0.8198], ["Ge", "1d", 0.5, 0.5, 0.1575]], "relaxed_in": "r²SCAN", "starting_structure": "a calculated one from the Alexandria database"}, "ground_state": {"method": "r²SCAN", "program": "our DFT code", "energy_above_hull_meV_per_atom": 78, "magnetic_order": "ferromagnetic", "kind_of_order_is_decided_in_this_method": false}, "notes_on_the_results": {"notes": ["The remaining notes are on the crystal's structure and ground state.", "Another structure of this formula, one from Alexandria in space group Fmmm, lies 29 meV per atom below the crystal.", "The magnetic order is undecided, since the lowest states are too close to rank with confidence. DFT often gives a metal weak moments that the real one lacks, so this one's may not be real."]}, "run_times": {"this_property": ["Our DFT code, r²SCAN single point with Bader charges (6 atoms, 880 k-points, spin-polarised): 4.6 min on 4 vCPUs (Intel Xeon)."]}}